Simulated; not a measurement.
{"formula": "Rb3Sc3TiS8", "space_group": "R-3m", "property": "orbital make-up of the electronic states", "method": {"name": "r²SCAN+rVV10, with Löwdin's projections of the states", "program": "our DFT code", "known_error": "In our tests on 61 crystals, our DFT code and VASP agreed within 0.05 eV on a centre and 1 point on a share nine times in ten, but another choice of orbitals often changes a share by 10 to 60% of itself, and typically moves a centre by 0.1 eV, or by 0.3 for an early metal's d and 0.7 for a metal's p."}, "notes": ["Our DFT code projects the states on free atoms' orbitals, made orthogonal by Löwdin's method, and our own script averages over energy, so counts and shares are approximate.", "A shell's centre is the mean energy of the middle 80% of its filled states, over all its element's atoms, and its marks are the means around their 10% and 90% points. Its count includes its share of the bonds, so a formally empty shell has one too.", "Energies are from the valence-band top, and states are counted down to −17 eV. A shell may have gaps between its marks, so its centre is a mean and needn't be a level. Weight in a distant band can pull a mark far out, and the centre too.", "The shares of the highest filled and the lowest empty state are means over any states that are degenerate with them. Those within 0.3 eV can differ, since a flatter band nearby can outweigh that state.", "The rest of the states lies in shells that aren't named, such as most elements' outer s, or in no orbital, as between the atoms. Most metals' empty p shells aren't projected on, so their neighbours' counts and shares take in part of that weight.", "The d shell of Sc is wide enough to take in part of the neighbours' states, so its weight in the filled states can be too high.", "These states are calculated without spin–orbit coupling, which would split Rb 4p.", "The remaining notes are on the crystal's structure and ground state.", "The gap in r²SCAN+rVV10 is typically 20 to 30% too narrow, by our tests."], "structure": {"cell": {"a": 7.441, "c": 23.119}, "sites": [["Rb", "9d", 0.5, 0, 0.5], ["Sc", "9e", 0.5, 0, 0], ["Ti", "3a", 0, 0, 0], ["S", "6c", 0, 0, 0.2721], ["S", "18h", 0.1599, 0.8401, 0.0596]], "relaxed_in": "r²SCAN+rVV10", "starting_structure": "a calculated one from the Alexandria database"}, "values": {"filled_shells": {"Rb 4p": {"electrons_per_atom": 6.0, "centre_eV": -10.71, "lower_mark_eV": -11.5, "upper_mark_eV": -10.4}, "Sc 3d": {"electrons_per_atom": 1.6, "centre_eV": null, "lower_mark_eV": null, "upper_mark_eV": -1.3}, "Ti 3d": {"electrons_per_atom": 2.5, "centre_eV": null, "lower_mark_eV": null, "upper_mark_eV": -1.7}, "S 3p": {"electrons_per_atom": 4.9, "centre_eV": -2.08, "lower_mark_eV": -3.4, "upper_mark_eV": -0.8}}, "shares_within_0.3_eV_of_the_valence_band_top_percent": {"S 3p": 94, "Sc 3d": 3, "Ti 3d": 1, "the rest": 2}, "shares_within_0.3_eV_of_the_conduction_band_bottom_percent": {"Ti 3d": 74, "S 3p": 11, "Sc 3d": 10, "the rest": 5}, "shares_of_the_highest_filled_state_percent": {"S 3p": 99, "the rest": 1}, "shares_of_the_lowest_empty_state_percent": {"Ti 3d": 66, "Sc 3d": 18, "S 3p": 8, "the rest": 8}}, "ground_state": {"method": "r²SCAN+rVV10", "program": "our DFT code", "energy_above_hull_meV_per_atom": 19, "magnetic_order": "none"}, "notes_on_the_results": {"notes": ["Part of Sc 3d lies far down, among the s bands, which pull its lower mark down to −9.2 eV, and can pull its centre too, which comes out at −2.64 eV, so neither is given as a value.", "Part of Ti 3d lies far down, among the s bands, which pull its lower mark down to −6.8 eV, and can pull its centre too, which comes out at −2.65 eV, so neither is given as a value.", "The highest energy at which Rb 4p holds most of the states is −10.20 eV, and the next band begins 6.10 eV above that."]}, "run_times": {"this_property": ["Our DFT code, r²SCAN+rVV10 single point with density of states (15 atoms, 4×4×4 k-mesh, 9×9×9 k-mesh for the density of states): 27 s on 16 vCPUs (Intel Xeon)."]}}